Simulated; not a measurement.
{"formula": "LiH", "space_group": "Fm-3m", "property": "the optical frequencies, with the atoms that move in each", "method": {"name": "lattice dynamics at Γ, starting from the crystal as relaxed in PBE0", "program": "our DFT code", "run_in": "PBE0", "as_run": ["Our DFT code calculated the vibrations at Γ by perturbation theory in PBE0, for the relaxed crystal."], "in_general": "The harmonic frequencies at the zone centre of the primitive cell are calculated in the ground state's own method and magnetic order, for a metal or an insulator. They leave out the longitudinal shift, anharmonicity and the rest of the zone, so they can't show that a crystal is stable. Against 15 or more crystals' measurements, r²SCAN's and HSE06's highest frequency was typically 2 or 3% off, more if soft. Our DFT code gives the force constants, or VASP the forces on displaced atoms, from which our own scripts take them. The scripts impose the crystal's symmetry and the acoustic sum rule, and find the modes."}, "notes": ["Our DFT code calculated the vibrations at Γ by perturbation theory in PBE0, for the relaxed crystal."], "values": {"lowest_optical_vibration_at_Γ_in_cm⁻¹": 605, "highest_vibration_at_Γ_without_the_longitudinal_shift_in_cm⁻¹": 605}, "structure": {"cell": {"a": 3.991}, "sites": [["Li", "4a", 0, 0, 0], ["H", "4b", 0.5, 0.5, 0.5]], "relaxed_in": "PBE0", "starting_structure": "a measured one, of the deuterated compound, from the Crystallography Open Database"}, "notes_on_the_results": {"notes": ["Optical vibrations at Γ in cm⁻¹: 605 (×3). Its kinetic energy is 87% H and 13% Li. In a polar crystal these are the transverse frequencies.", "Each element's frequency in cm⁻¹, if one of its atoms moved in every primitive cell, all in step, with the other atoms held, as a root mean square over sites and directions: Li 216 and H 566. That leaves out the forces between an atom and its own copies, the nearest 2.8 Å away, so an atom that moved alone could be far faster. The root mean square of all the frequencies at Γ, with the three acoustic ones as zero, is 428 cm⁻¹."]}, "run_times": {"this_calculation": ["Our DFT code, PBE0 DFPT Γ-point phonons with their ground state (2 atoms, 8×8×8 k-mesh): 4 s on 16 vCPUs (Intel Xeon)."]}}